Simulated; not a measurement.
{"formula": "Cr6Ni16Si7", "space_group": "Fm-3m", "property": "magnetic ground state among collinear orders", "method": {"name": "r²SCAN", "program": "dft", "known_error": "On metals of V to Ni other than oxides and halides in our tests, it told rightly whether a magnet has a net moment or is an antiferromagnet in 82 of 96, made strong magnets' net moments 14% too large on average, and gave moments to 13 of 22 that have no magnetic order. Its competing phases and elements may have used one too. Put on one zero, their energies agreed within 0.13 meV per atom in nine of ten, but about one magnetic run in fifty ended in another state."}, "notes": ["The moments are spins alone, and a site's is that within a sphere whose radius is about 0.4 of its atom's shortest bond.", "A label such as Ni1 counts that element's sites, in the structure's order.", "The polarisation is averaged over about 0.1 eV.", "Moments that are too large can reverse the polarisation's sign, as they do in iron.", "In our tests r²SCAN made most magnetic metals' net moments too large, a few by over half. A weak moment can be several times too large, and even a large one may not be real."], "caution": "Some of these results are doubtful; see the notes after them.", "values": {"magnetic_order": "ferrimagnetic", "kind_of_order_is_decided_in_this_method": true, "net_moment_μB_per_formula_unit": 8.25, "magnetisation_T": 0.29, "site_moments_μB": {"Cr": [3.27, -3.31], "Ni1": 0.16, "Ni2": 0.05, "Si2": [-0.01, -0.04]}, "spin_polarisation_at_fermi_level_percent": 13, "list_of_orders": [{"order": "the ground state's order (spins opposed in 2/3 of the Cr–Cr pairs at 3.17 Å, none at 4.48 Å, none at 5.63 Å and 2/3 at 6.81 Å)", "energy_meV_per_magnetic_atom": -180}, {"order": "spins opposed in 2/3 of the Cr–Cr pairs at 3.17 Å, 1/3 at 4.48 Å, 1/3 at 5.63 Å and 2/3 at 6.81 Å", "energy_meV_per_magnetic_atom": -172}, {"order": "spins opposed in 2/3 of the Cr–Cr pairs at 3.17 Å, 1/3 at 4.48 Å, 1/3 at 5.63 Å and 1/3 at 6.81 Å", "energy_meV_per_magnetic_atom": -166}, {"order": "spins opposed in 2/3 of the Cr–Cr pairs at 3.17 Å, none at 4.48 Å, 2/3 at 5.63 Å and 1/3 at 6.81 Å", "energy_meV_per_magnetic_atom": -147}, {"order": "parallel spins", "energy_meV_per_magnetic_atom": 0}]}, "structure": {"cell": {"a": 11.031}, "sites": [["Cr", "24e", 0.3084, 0, 0], ["Ni", "32f", 0.1174, 0.1174, 0.1174], ["Ni", "32f", 0.3316, 0.3316, 0.3316], ["Si", "4a", 0, 0, 0], ["Si", "24d", 0, 0.25, 0.25]], "relaxed_in": "r²SCAN", "starting_structure": "a calculated one from the Materials Project"}, "ground_state": {"method": "r²SCAN", "program": "dft", "energy_above_hull_meV_per_atom": 0}, "notes_on_the_results": {"notes": ["By their coarse meshes of k-points, the list's energies can be several meV off.", "Spins are opposed in 2/3 of the Cr–Cr pairs at 2.99 Å and in none at 4.23 Å.", "This is the lowest state found from 13 collinear starts. The list's distances and energies, per Cr, are from rougher runs with fewer k-points, on the structure relaxed from parallel spins. With the two compared states relaxed and with the full k-points, this state lies 212 meV per Cr below parallel spins. The list leaves out further states, from −128 up.", "By our own fit to the orders' energies, the Cr–Cr pairs at 3.17 Å favour opposed spins, yet this order has 1/3 of them parallel. So a non-collinear order, which this search leaves out, is likely to be lower.", "In its magnetic order, a distortion shifts atoms by up to 0.03 Å, which is averaged out in the structure that is given."]}}